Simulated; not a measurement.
{"formula": "Se2S", "space_group": "C2", "property": "point defect", "of": {"defect": "S vacancy"}, "method": {"name": "DD-RSH-CAM supercell at one k-point, with the atoms held where r²SCAN+rVV10 left them after a search in PBEsol, and corrected for its size", "program": "VASP 6.6.1, with our DFT code for the band gap and the permittivities, and pydefect 0.10.1 for the correction", "known_error": "Seven anion vacancies' levels were 0.2 eV from measured ones on average."}, "notes": ["Charges from +2 to −2 were calculated, in a supercell of 48 atoms whose images lie 11.5 Å apart. There, at one mean-value k-point, away from Γ, VASP relaxed 17 defect structures with PBEsol, and then, with r²SCAN+rVV10, the best at each charge that the defect held. A relaxation stops, often at its first step in the second functional, once it is predicted to gain under 4 meV more in the first or 8 meV in the second, and that gain is counted. One that runs out of steps may have up to 50 meV left. The size correction (after Kumagai and Oba) uses a static permittivity of 6.5 to 12.2 by axis.", "The remaining notes are on the crystal's structure and ground state.", "The gap in r²SCAN+rVV10 is typically 20 to 30% too narrow, by our tests."], "caution": "Some of these results are doubtful; see the notes after them.", "values": {"host_band_gap_eV": 2.26, "stable_charges": [1, 0, -1, -2], "transition_levels": [{"charges": "+1/0", "above_valence_band_eV": 0.68, "below_conduction_band_eV": 1.58}, {"charges": "0/-1", "above_valence_band_eV": 0.97, "below_conduction_band_eV": 1.29}, {"charges": "-1/-2", "above_valence_band_eV": 1.69, "below_conduction_band_eV": 0.57}]}, "structure": {"cell": {"a": 7.288, "b": 4.448, "c": 4.824, "beta": 90.69}, "sites": [["Se", "4c", 0.1148, 0, 0.3256], ["S", "2a", 0, 0.6933, 0]], "relaxed_in": "r²SCAN+rVV10", "starting_structure": "a calculated one from the Alexandria database"}, "ground_state": {"method": "r²SCAN+rVV10", "program": "our DFT code", "energy_above_hull_meV_per_atom": 35, "magnetic_order": "none"}, "notes_on_the_results": {"notes": ["From another starting structure this defect rearranged the whole cell, so a lower form exists, its energies are upper limits, and its levels may be wrong.", "VASP then ran DD-RSH-CAM on five of the defect's structures and on the perfect cell, with the atoms held. Those are the states that were stable in r²SCAN or might become so, and the hybrid hasn't tested any other charge. The valence-band top is the perfect cell's highest level, moved by r²SCAN's step from its k-point to the true top, and the gap of 2.3 eV is DD-RSH-CAM's by our DFT code. DD-RSH-CAM's share of exact exchange falls from 100% at short range to 12% at long range, which is the inverse of the crystal's electronic permittivity, and is half way between at 0.4 Å.", "As the Fermi level rises through the gap, the defect's charge goes from +1 to 0, then −1, then −2. (+1/0) lies 0.68 eV above the valence-band top and 1.58 eV below the conduction-band bottom. (0/−1) lies 0.97 eV above the valence-band top and 1.29 eV below the conduction-band bottom. (−1/−2) lies 1.69 eV above the valence-band top and 0.57 eV below the conduction-band bottom.", "Counting from the valence-band top, the study from r²SCAN+rVV10's energies, in HSE06's gap of 2.0 eV, has (+1/0) at 0.19 eV; (0/−1) at 0.88 eV; (−1/−2) at 1.43 eV. That puts (+1/0) 1.85 eV, (0/−1) 1.17 eV and (−1/−2) 0.62 eV below HSE06's conduction-band bottom.", "At a charge of 0, its 2 nearest Se (at first 2.24 Å away) move about 0.3 Å inwards, and two Se have formed a bond of 2.65 Å. At a charge of −1, with one unpaired electron and 75% of the atoms' spin on two Se, one Se atom nearby moves 2.0 Å, into the empty site, and then has 1 Se at 2.32 Å. At a charge of +1, with one unpaired electron and 62% of the atoms' spin on one Se, its 2 nearest Se (at first 2.24 Å away) move by up to 0.8 Å outwards and 0.2 Å inwards, and two Se have formed a bond of 2.46 Å. At a charge of −2, one Se atom nearby moves 1.8 Å, into the empty site, and then has 3 Se at 2.36 to 2.85 Å, and 4 atoms have between them formed 3 Se–Se bonds of 2.36 to 2.85 Å.", "At a charge of +2, DD-RSH-CAM leaves a force of 0.8 eV/Å, net of any in the perfect cell, on an atom of a localised state that misses being stable by 0.08 eV, so that state might gain up to some tenths of an eV by relaxing.", "At a charge of −2 it has in effect become Se on S's site beside a vacancy of Se. No barrier to that change was calculated, so a plain vacancy may persist, with other levels. Only the nearest neighbours are listed, so longer bonds may be left out.", "The remark that a lower form exists rests on a run at a charge of −4, beyond the charges that were calculated here. So a further charge may be stable, but that doesn't show a lower form at any of these."]}, "run_times": {"this_property": ["Our DFT code, r²SCAN DFPT permittivity and Born charges with their ground state (3 atoms, 180 k-points, further k-points of its own for the field's response): 40 s on 4 vCPUs (AMD EPYC).", "Our DFT code, RPA@r²SCAN dielectric matrix at one q-point with its ground state (3 atoms, 9 k-points, 702 empty bands, 150 eV screening cutoff): 22 s on 4 vCPUs (Intel Xeon).", "Our DFT code, DD-RSH-CAM single point (3 atoms, 180 k-points): 22 s on 16 vCPUs (AMD EPYC).", "Our DFT code, DD-RSH-CAM's screened stand-in single point with band energies (3 atoms, 180 k-points, bands at 7 k-points): 52 s on 16 vCPUs (Intel Xeon).", "Our DFT code, r²SCAN single point, 2 runs (3 atoms): 6 s (128 k-points) and 9 s (486 k-points) on 4 vCPUs (Intel Xeon).", "Our DFT code, r²SCAN single point with band energies, 3 runs (3 atoms, 128 k-points): from 6 s (bands at 27 k-points) to 11 s (bands at 215 k-points) on 4 vCPUs (Intel Xeon), summing to 24 s.", "Our DFT code, HSE06 single point with band energies (3 atoms, 180 k-points, bands at 7 k-points): 59 s on 16 vCPUs (Intel Xeon).", "Our DFT code, r²SCAN single point with band energies (3 atoms, 240 k-points, bands at 4 k-points): 4 s on 4 vCPUs (AMD EPYC).", "Our DFT code, r²SCAN DFPT Γ-point phonons, permittivity and Born charges with their ground state (3 atoms, 180 k-points, further k-points of its own for the field's response): 17 s on 16 vCPUs (Intel Xeon).", "pydefect, finite-size charge corrections, 20 runs: 2 s each on 4 vCPUs (AMD EPYC), summing to 40 s.", "Its runs, timed or not, include those on the perfect crystal, and the semilocal search for the defect's structures."]}}